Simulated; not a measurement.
{"formula": "BaMnSb2", "space_group": "I4/mmm", "property": "vacancy", "of": {"defect": "Ba vacancy", "charge": 0}, "method": {"name": "r²SCAN+rVV10 supercell, relaxed in a fixed cell", "program": "dft", "known_error": "In 25 pure metals the vacancy's energy was 0.3 eV from the measured one on average and up to 1.1 eV off; no alloy or metallic compound was checked, and of magnetic compounds only two oxides, whose O vacancies were 0.3 and 0.9 eV too high."}, "notes": ["It is in an antiferromagnetic supercell of 80 atoms that repeats every 10.0 Å.", "In the compound the chemical potential of Ba is at most its element's, and wherever it is lower, the vacancy costs less by as much.", "The values leave out spin–orbit coupling.", "The remaining notes are on the crystal's structure and ground state.", "A real form can lie above another if it is made at high pressure or temperature. DFT can also misrank two forms, as r²SCAN puts rutile above anatase, and hcp Co above bcc.", "r²SCAN+rVV10 can give a metal moments that are too large, or that the real one lacks, and can choose the wrong order."], "caution": "Some of these results are doubtful; see the notes after them.", "structure": {"cell": {"a": 4.45, "c": 24.532}, "sites": [["Ba", "4e", 0, 0, 0.1131], ["Mn", "4d", 0, 0.5, 0.25], ["Sb", "4c", 0, 0.5, 0], ["Sb", "4e", 0, 0, 0.3163]], "relaxed_in": "r²SCAN+rVV10", "starting_structure": "a calculated one from the Materials Project"}, "values": {"formation_energy_with_its_atom_put_in_its_element_eV": 4.27, "the_same_with_no_atom_moved_eV": 4.49, "element_as": "bcc Ba (space group Im-3m)", "change_of_net_moment_muB": 0.0}, "ground_state": {"method": "r²SCAN+rVV10", "program": "dft", "energy_above_hull_meV_per_atom": 10, "magnetic_order": "antiferromagnetic"}, "notes_on_the_results": {"notes": ["Another defect let the crystal relax to a form that is 7 meV per atom lower, so the crystal may be unstable, though in a metal so small a gain may come from the sampling of k-points.", "Relaxing moves the nearest atoms: 8 Sb by 0.01 Å inwards on average; 4 Mn by 0.01 Å inwards.", "A learned potential (PET-OMat) finds the crystal itself ready to distort, which may be its own error, so DFT started from the undistorted crystal. Other minima weren't looked for, and one may be lower.", "The remaining notes are on the crystal's structure and ground state.", "The crystal lies 10 meV per atom above another structure of this formula, one from our own calculations in space group Imm2.", "The ground state's bands, in r²SCAN+rVV10, touch or overlap only slightly, and that functional can close a real gap."]}, "run_times": {"this_property": ["The learned potential PET-OMat, relaxations of a supercell with a vacancy (79 atoms, 1 defect position): 54 s on 16 vCPUs (AMD EPYC).", "r²SCAN+rVV10 relaxation in a fixed cell, 2 runs (9 k-points, spin-polarised): 3.4 min (80 atoms, 4 steps) and 4.2 min (79 atoms, 5 steps) on 16 vCPUs (AMD EPYC).", "r²SCAN+rVV10 single point, 2 runs (spin-polarised): 2.4 min (16 atoms, 300 k-points) and 2.6 min (79 atoms, 9 k-points) on 16 vCPUs (AMD EPYC).", "r²SCAN+rVV10 single point (16 atoms, 45 k-points, spin-polarised): 34 s on 4 vCPUs (AMD EPYC).", "r²SCAN+rVV10 single point (79 atoms, 60 k-points, spin-polarised): 8.9 min on 32 vCPUs (Intel Xeon).", "Together these used 8.4 vCPU-hours.", "Its runs, timed or not, include those on the perfect crystal, but not any shared ones behind its element's energy."]}}